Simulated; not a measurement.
{"formula": "FeSe2", "space_group": "Pnnm", "property": "relaxed structure and ground state", "method": {"name": "AM05", "program": "VASP 6.6.1", "in_general": "The crystal is relaxed with density functional theory in VASP, a plane-wave PAW code, using AM05, a GGA functional, with spin. DFT starts from a learned potential's guess (PET-MAD or PET-OMat) where that lies near the starting structure, and from the starting structure too where the guess goes far. A few collinear magnetic orders are tried wherever a moment survives, and the relaxation keeps the starting symmetry unless such an order lowers it. All this is at 0 K, for perfectly ordered crystals, without zero-point energy, spin–orbit coupling, a Hubbard U or long-range dispersion forces. VASP gives the energies, forces and stresses, and our own optimiser moves the atoms and the cell, with the stress corrected for the finite cutoff."}, "values": {"volume_Å3_per_atom": 15.82, "density_g_per_cm3": 7.48, "formation_energy_eV_per_atom": -0.425, "band_gap_eV": 0.32, "least_direct_gap_eV": 0.87, "magnetic_order": "none"}, "structure": {"cell": {"a": 4.716, "b": 5.682, "c": 3.542}, "sites": [["Fe", "2a", 0, 0, 0], ["Se", "4g", 0.219, 0.3668, 0]], "relaxed_in": "AM05", "starting_structure": "a measured one from the Crystallography Open Database", "before_relaxation": {"space_group": "Pnnm", "cell": {"a": 4.788, "b": 5.778, "c": 3.582}, "sites": [["Fe", "2a", 0, 0, 0], ["Se", "4g", 0.2148, 0.3692, 0]]}}, "measured": ["Measured at 198 K: a = 4.788 Å, b = 5.778 Å and c = 3.582 Å (Lavina et al., Crystals, 2018; COD 9017436). The relaxed volume is 4.2% smaller. In the measured cell, the relaxed fractional coordinates put every atom within 0.03 Å of its measured place."], "notes_on_the_results": {"notes": ["Relaxed FeSe₂: space group Pnnm, 6 atoms in the primitive cell, 15.82 Å³ per atom, 7.48 g/cm³", "Neighbours: Fe has 6 Se (2 at 2.33 and 4 at 2.34 Å) [FeSe₆ octahedron, angles 82 to 98°]. Se has 3 Fe (1 at 2.33 and 2 at 2.34 Å) and 1 Se at 2.56 Å. The shortest Fe–Fe distance is 3.54 Å.", "Formation energy: −0.425 eV per atom, from hcp Fe (space group P6_3/mmc, antiferromagnetic in AM05, unlike the real metal; AM05 puts this form 46 meV per atom lower than bcc Fe) and trigonal Se (space group P3_121).", "Magnetism: no moments. No lower state came from starting with parallel or opposed spins.", "Band gap (AM05): 0.32 eV, indirect, from a point near k = (0.36, 0, 0) to the zone-boundary point k = (0, 0.5, 0.5). The least direct gap is 0.87 eV, at a point near k = (0.01, 0.41, 0.35). Here k is in the reciprocal axes of the conventional cell."]}, "run_times": {"this_calculation": ["VASP, AM05 single point, 12 runs: from 17 s (6 atoms, 48 k-points, spin-polarised, light settings) to 1.8 min (12 atoms, 120 k-points, spin-polarised, light settings) on 16 vCPUs, summing to 8.4 min.", "The learned potential PET-OMat, finite-difference Hessian to precondition DFT's relaxation (6 atoms): 15 s on 4 vCPUs (AMD EPYC).", "VASP, AM05 relaxation (6 atoms, 96 k-points, 3 steps): 50 s on 16 vCPUs (AMD EPYC).", "VASP, AM05 single point with band energies (6 atoms, 200 k-points, bands at 353 k-points): 72 s on 16 vCPUs (AMD EPYC).", "Together these used 2.8 vCPU-hours."]}}